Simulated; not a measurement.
{"formula": "Ba2SrGa2O6", "space_group": "I4/mmm", "property": "band gap under pressure", "method": {"name": "r²SCAN, from cells of slightly less and more volume with the shape and atoms relaxed, at 0 K", "program": "dft", "known_error": "In our tests of r²SCAN on nine mostly stiff crystals without moments, the gap's dE/d ln V was on average 1.0 eV from the measured one and its dE/dP 7 meV per GPa, though a soft crystal's error per GPa can be many times that."}, "notes": ["The remaining notes are on the crystal's structure and ground state.", "The gap in r²SCAN is typically 20 to 30% too narrow, by our tests."], "structure": {"cell": {"a": 3.93, "c": 20.93}, "sites": [["Ba", "4e", 0, 0, 0.1798], ["Sr", "2a", 0, 0, 0], ["Ga", "4e", 0, 0, 0.401], ["O", "4e", 0, 0, 0.3111], ["O", "8g", 0, 0.5, 0.0804]], "relaxed_in": "r²SCAN", "starting_structure": "a calculated one from the Open Quantum Materials Database"}, "values": {"gap_slope_with_pressure_meV_per_GPa": 37.9, "gap_slope_with_log_volume_eV": -4.21, "least_direct_gap_slope_with_log_volume_eV": -4.26, "hydrostatic_bulk_modulus_GPa": 111}, "ground_state": {"method": "r²SCAN", "program": "dft", "energy_above_hull_meV_per_atom": 47, "band_gap_eV": 1.61, "magnetic_order": "none"}, "notes_on_the_results": {"notes": ["With 2% less and more volume (steps of 0.02 in ln V), and the shape and atoms relaxed, the pressure changes by +2.35 and −2.10 GPa, which is a bulk modulus of 111 GPa. Each 1% of volume changes a by 0.27% and c by 0.45%.", "The r²SCAN gap changes by +86 meV when squeezed and by −82 meV when stretched, so dE/d ln V is −4.21 eV and dE/dP is 37.9 meV per GPa.", "The least direct gap changes by +86 meV when squeezed and by −85 meV when stretched, so its dE/d ln V is −4.26 eV and its dE/dP is 38.3 meV per GPa."]}, "run_times": {"this_property": ["r²SCAN relaxation in a fixed cell, 5 runs (11 atoms, 256 k-points): from 9 s (2 steps) to 17 s (5 steps) on 16 vCPUs (Intel Xeon), summing to 64 s.", "r²SCAN single point with band energies, 3 runs (11 atoms, 64 k-points, bands at 29 k-points): 13 to 17 s each on 4 vCPUs (Intel Xeon), summing to 46 s.", "Together these used 20 vCPU-minutes."]}}